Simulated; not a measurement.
{"formula": "Ba2Pd6AuGe", "space_group": "C2/m", "property": "Mössbauer parameters", "of": {"nucleus": "197Au"}, "method": {"name": "r²SCAN", "program": "dft", "known_error": "Those of linear gold(I) were 11 to 38% too small, and those of square-planar gold(III) up to 1.9 mm/s off, most of all where the measured one is near zero."}, "notes": ["Spin–orbit coupling is left out, which can move the gradients at and beside Au. In our tests it moved some heavy elements' by next to nothing, and Bi's in Bi₂Se₃ by over half.", "The line was fitted to shifts from −1.47 to +2.45 mm/s, so one outside that range may be further off."], "values": {"sites": {"Au": {"isomer_shift_mm_per_s": null, "quadrupole_splitting_mm_per_s": -4.01, "Vzz_1e21_V_per_m2": -37.4, "asymmetry": 0.24, "Vzz_axis": "at 35° to its shortest bond (to Pd)"}}}, "structure": {"cell": {"a": 12.164, "b": 5.55, "c": 8.686, "beta": 130.93}, "sites": [["Ba", "4i", 0.2649, 0, 0.8074], ["Pd", "4i", 0.2519, 0, 0.4012], ["Pd", "8j", 0.0144, 0.2461, 0.284], ["Au", "2a", 0, 0, 0], ["Ge", "2d", 0, 0.5, 0.5]], "relaxed_in": "r²SCAN", "starting_structure": "a calculated one from the Alexandria database"}, "ground_state": {"method": "r²SCAN", "program": "dft", "energy_above_hull_meV_per_atom": 28, "magnetic_order": "none"}, "notes_on_the_results": {"notes": ["The parameters are for atoms at rest. Velocities are for the γ ray of 77.3 keV. The splitting has the sign of eQVzz, for the ground level's tabulated quadrupole moment Q of +547 mb (Stone, IAEA, INDC(NDS)-0833, 2021).", "At Au the isomer shift comes out as +4.41 mm/s.", "By Löwdin's projections in the DFT code, Au's d orbitals hold 9.68 electrons, and dxy + dx²−y² − (dxz + dyz)/2 − dz² is +0.06, with z along the axis of Vzz. These counts move charge from anions to cations, so they compare only between sites with like neighbours, and to about 0.03 electron. A positive imbalance makes Vzz more positive, but uneven p orbitals, which aren't counted, often outweigh it.", "The isomer shift is against a source in Pt, from the density at the nucleus by a straight line that is fitted to the measured shifts of 12 sites. It misses those by nearly a fifth of their range, so the shift isn't given as a value."]}, "run_times": {"this_property": ["r²SCAN single point with electric field gradients (10 atoms, 2,025 k-points): 51 s on 16 vCPUs (Intel Xeon).", "r²SCAN single point with electric field gradients on a coarser k-mesh as a check (10 atoms, 864 k-points): 3.8 min on 4 vCPUs (Intel Xeon).", "r²SCAN single point (10 atoms, 384 k-points): 25 s on 16 vCPUs (AMD EPYC).", "Together these used 35 vCPU-minutes."]}}